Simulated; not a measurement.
{"formula": "CsRbMgSn", "space_group": "Amm2", "property": "band gap", "method": {"name": "HSE06, without phonons or spin–orbit coupling, but for the values that name the coupling", "program": "dft", "known_error": "In our tests on 27 semiconductors to which it gave under 1 eV, HSE06 missed the measured gap by 0.2 eV on average."}, "notes": ["The change that spin–orbit coupling makes to the gap is from HSE06 made self-consistent with it.", "Coordinates of k are in the reciprocal axes of the conventional cell."], "values": {"band_gap_eV": 0.48, "gap_type": "indirect", "valence_top_at": "zone-boundary point k = (0, 1, 0)", "conduction_bottom_at": "Γ", "least_direct_gap_eV": 0.59, "least_direct_gap_at": "Γ", "band_gap_with_spin_orbit_eV": 0.49, "least_direct_gap_with_spin_orbit_eV": 0.6}, "structure": {"cell": {"a": 6.806, "b": 11.872, "c": 9.083}, "sites": [["Cs", "4d", 0, 0.168, 0], ["Rb", "4e", 0.5, 0.1688, 0.2728], ["Mg", "4c", 0.2495, 0, 0.631], ["Sn", "2a", 0, 0, 0.3883], ["Sn", "2b", 0.5, 0, 0.8739]], "relaxed_in": "r²SCAN", "starting_structure": "a calculated one from the Open Quantum Materials Database"}, "ground_state": {"method": "r²SCAN", "program": "dft", "energy_above_hull_meV_per_atom": 6, "band_gap_eV": 0.41, "band_gap_with_spin_orbit_eV": 0.42, "magnetic_order": "none"}, "run_times": {"this_property": ["HSE06 single point with band energies, 2 runs (8 atoms): 15 s (3×3×3 k-mesh, bands at 1 k-point) and 23 s (36 k-points, bands at 5 k-points) on 16 vCPUs (Intel Xeon).", "HSE06+SOC single point with band energies (8 atoms, 3×3×3 k-mesh, bands at 1 k-point): 2.2 min on 16 vCPUs (Intel Xeon).", "Together these used 45 vCPU-minutes."]}}